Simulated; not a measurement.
{"formula": "SrGaAl", "space_group": "P-6m2", "property": "relaxed structure and formation energy", "method": {"name": "r²SCAN", "program": "dft", "known_error": "On alloys and other crystals with few anions or none in our tests, it missed measured formation enthalpies by 0.05 eV per atom and volumes by 1.5% on average. Its competing phases and elements may have used any of our builds. Put on one zero, their energies agreed within 0.13 meV per atom in nine of ten, but about one magnetic run in fifty ended in another state."}, "notes": ["A learned potential took the relaxation's first steps, and DFT finished it. No distortion of lower symmetry was looked for, except any that an order of spins or orbitals brings, so the crystal may be unstable against one.", "The hull is built from a list of measured and predicted phases of these elements, in the same method. Most of those were relaxed by a learned potential and then loosely by DFT, which in a few left the potential's cell as it was.", "The states at the Fermi level are averaged over about 0.1 eV.", "The formation energy is relative to fcc Sr (ferromagnetic in r²SCAN, unlike the real metal; the moments lower that metal by about 8 meV per Sr atom), α-Ga and fcc Al.", "The relaxed crystal is itself among the listed phases, one from the Materials Project."], "values": {"formation_energy_eV_per_atom": -0.458, "energy_above_hull_meV_per_atom": 0, "cohesive_energy_eV_per_atom": 3.2, "band_gap_eV": 0.0, "states_at_fermi_level_per_eV_per_atom": 0.43, "unenhanced_sommerfeld_coefficient_mJ_per_K2_per_mol_of_atoms": 1.0, "density_g_per_cm3": 3.81, "volume_Å3_per_atom": 26.78, "magnetic_order": "none", "dimensions_of_bonding": 3, "is_polar": false, "nearest_neighbours_Å": {"Ga–Al": 2.53, "Sr–Ga": 3.5}, "neighbours": {"Sr": "6 Ga at 3.50 Å and 6 Al at 3.50 Å", "Ga": "3 Al at 2.53 Å and 6 Sr at 3.50 Å", "Al": "3 Ga at 2.53 Å and 6 Sr at 3.50 Å"}, "lowest_mixture_of_other_formulas": [{"formula": "Sr2Ga3Al", "space_group": "P-6m2", "share_of_atoms": 0.667, "formation_energy_eV_per_atom": -0.527, "structure_is_from": "the Materials Project"}, {"formula": "SrAl2", "space_group": "Imma", "share_of_atoms": 0.333, "formation_energy_eV_per_atom": -0.3, "structure_is_from": "the Materials Project"}], "energy_above_that_mixture_meV_per_atom": -7}, "structure": {"cell": {"a": 4.379, "c": 4.838}, "sites": [["Sr", "1a", 0, 0, 0], ["Ga", "1d", "1/3", "2/3", 0.5], ["Al", "1f", "2/3", "1/3", 0.5]], "relaxed_in": "r²SCAN", "before_relaxation": {"source": "a calculated one from the Materials Project", "space_group": "P-6m2", "cell": {"a": 4.368, "c": 4.866}, "sites": [["Sr", "1a", 0, 0, 0], ["Ga", "1d", "1/3", "2/3", 0.5], ["Al", "1f", "2/3", "1/3", 0.5]]}}, "notes_on_the_results": {"notes": ["Another structure of this formula, one from Alexandria in space group P4/nmm, lies 3 meV per atom above the crystal, which counts as a tie, and its volume is about 7% smaller.", "No lower state came from starting with parallel or opposed spins."]}, "run_times": {"relaxation_and_ground_state": ["The learned potential PET-MAD, first guess at the structure, which DFT may not use (3 atoms): 10 s on 4 vCPUs (AMD EPYC).", "r²SCAN single point, 7 runs: from 6 s (3 atoms, 135 k-points, spin-polarised) to 16 s (6 atoms, 256 k-points, spin-polarised, light settings) on 4 vCPUs (AMD EPYC), summing to 69 s.", "r²SCAN relaxation (3 atoms, 648 k-points, 5 steps): 9 s on 4 vCPUs (AMD EPYC).", "r²SCAN relaxation (3 atoms, 3,150 k-points, 4 steps): 9 s on 16 vCPUs (AMD EPYC).", "r²SCAN single point with band energies (3 atoms, 648 k-points, bands at 228 k-points): 9 s on 4 vCPUs (AMD EPYC).", "Together these used 8.9 vCPU-minutes."]}}